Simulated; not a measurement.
{"series": "Ions by the loss of Br from MoOₙBr2, in the gas", "what_changes": "the number of O ligands, n", "about": "These values are gathered from the members' own records, and the series may have further members that aren't given here. A pair of members is compared in the methods that have both. The methods disagree on it if two put it in opposite orders, each by more than any stated margin, and it's otherwise too close to tell if one is within that margin. Signs are counted likewise. A percentage is null where the mean size is within the margin. Agreement between methods doesn't show that they're right.", "quantities": [{"quantity": "the threshold at 0 K of dissociative attachment, with the electron on what is lost, in eV", "methods_and_checks": ["A threshold is the least energy that an electron has to bring for the parts at rest, with no barrier or resonance calculated, and a negative one means that the step gives out energy. Single points in PySCF, in a triple-zeta basis with diffuse functions (quadruple zeta for CCSD(T)), on ωB97X-D3(BJ) structures, with a shared spin–orbit shift and, unless the value is vertical, zero-point energy. A member may never have been made. Each ion has the lowest form that any start reached. Other isomers weren't searched for, and may lie lower. Thresholds of attachment aren't checked against measurements."], "members": [{"member": "e⁻ + MoBr2 → MoBr + Br⁻", "ωB97M-V": -0.01, "PBE0-D3(BJ)": 0.02, "r²SCAN-D4": 0.04, "B2GP-PLYP-D3(BJ)": 0.12, "CCSD(T)": 0.02}, {"member": "e⁻ + MoOBr2 → MoOBr + Br⁻", "ωB97M-V": 0.5, "PBE0-D3(BJ)": 0.54, "r²SCAN-D4": 0.55, "B2GP-PLYP-D3(BJ)": 0.67, "CCSD(T)": 0.5}, {"member": "e⁻ + MoO2Br2 → MoO2Br + Br⁻", "ωB97M-V": 0.16, "PBE0-D3(BJ)": 0.35, "r²SCAN-D4": 0.46, "B2GP-PLYP-D3(BJ)": 0.58, "CCSD(T)": 0.31}], "agreement": {"margin": 0.05, "all methods": {"on_each_member's_sign": {"agree": 2, "disagree": 0, "too_close_to_tell": 1}, "on_each_pair's_order": {"agree": 3, "disagree": 0}}, "PBE0-D3(BJ) against ωB97M-V": {"on_each_member's_sign": {"agree": 2, "disagree": 0, "too_close_to_tell": 1}, "on_each_pair's_order": {"agree": 3, "disagree": 0}, "mean_difference": 0.0867, "mean_absolute_difference_as_percent_of_the_mean_size": 38.8, "mean_absolute_difference_in_changes_between_members_as_percent_of_their_mean_size": 31.4}, "r²SCAN-D4 against ωB97M-V": {"on_each_member's_sign": {"agree": 2, "disagree": 0, "too_close_to_tell": 1}, "on_each_pair's_order": {"agree": 3, "disagree": 0}, "mean_difference": 0.133, "mean_absolute_difference_as_percent_of_the_mean_size": 59.7, "mean_absolute_difference_in_changes_between_members_as_percent_of_their_mean_size": 49.0}, "B2GP-PLYP-D3(BJ) against ωB97M-V": {"on_each_member's_sign": {"agree": 2, "disagree": 0, "too_close_to_tell": 1}, "on_each_pair's_order": {"agree": 3, "disagree": 0}, "mean_difference": 0.24, "mean_absolute_difference_as_percent_of_the_mean_size": 107.5, "mean_absolute_difference_in_changes_between_members_as_percent_of_their_mean_size": 56.9}, "CCSD(T) against ωB97M-V": {"on_each_member's_sign": {"agree": 2, "disagree": 0, "too_close_to_tell": 1}, "on_each_pair's_order": {"agree": 3, "disagree": 0}, "mean_difference": 0.06, "mean_absolute_difference_as_percent_of_the_mean_size": 26.9, "mean_absolute_difference_in_changes_between_members_as_percent_of_their_mean_size": 29.4}}}, {"quantity": "the threshold at 0 K of dissociative ionisation, in eV", "methods_and_checks": ["A threshold is the least energy that an electron has to bring for the parts at rest, with no barrier or resonance calculated, and a negative one means that the step gives out energy. Single points in PySCF, in a triple-zeta basis with diffuse functions (quadruple zeta for CCSD(T)), on ωB97X-D3(BJ) structures, with a shared spin–orbit shift and, unless the value is vertical, zero-point energy. A member may never have been made. Each ion has the lowest form that any start reached. Other isomers weren't searched for, and may lie lower. The check that follows covers only the members that are marked as within it. On 16 measured thresholds of dissociative ionisation (of halomethanes, three hydrides and three carbonyls), ωB97M-V is off by a mean of 0.25 eV (2.1%), which passes the limit of 3% that was set beforehand, as do its trends."], "members": [{"member": "e⁻ + MoBr2 → MoBr⁺ + Br + 2 e⁻", "ωB97M-V": 11.17, "PBE0-D3(BJ)": 11.37, "r²SCAN-D4": 11.6, "B2GP-PLYP-D3(BJ)": 11.34, "CCSD(T)": 11.38}, {"member": "e⁻ + MoOBr2 → MoOBr⁺ + Br + 2 e⁻", "ωB97M-V": 11.89, "PBE0-D3(BJ)": 12.01, "r²SCAN-D4": 12.11, "B2GP-PLYP-D3(BJ)": 11.99, "CCSD(T)": 11.98}, {"member": "e⁻ + MoO2Br2 → MoO2Br⁺ + Br + 2 e⁻", "ωB97M-V": 12.71, "PBE0-D3(BJ)": 12.81, "r²SCAN-D4": 12.87, "B2GP-PLYP-D3(BJ)": 12.73, "CCSD(T)": 12.73}], "agreement": {"margin": 0.05, "all methods": {"on_each_member's_sign": {"agree": 3, "disagree": 0}, "on_each_pair's_order": {"agree": 3, "disagree": 0}}, "PBE0-D3(BJ) against ωB97M-V": {"on_each_member's_sign": {"agree": 3, "disagree": 0}, "on_each_pair's_order": {"agree": 3, "disagree": 0}, "mean_difference": 0.14, "mean_absolute_difference_as_percent_of_the_mean_size": 1.2, "mean_absolute_difference_in_changes_between_members_as_percent_of_their_mean_size": 6.5}, "r²SCAN-D4 against ωB97M-V": {"on_each_member's_sign": {"agree": 3, "disagree": 0}, "on_each_pair's_order": {"agree": 3, "disagree": 0}, "mean_difference": 0.27, "mean_absolute_difference_as_percent_of_the_mean_size": 2.3, "mean_absolute_difference_in_changes_between_members_as_percent_of_their_mean_size": 17.5}, "B2GP-PLYP-D3(BJ) against ωB97M-V": {"on_each_member's_sign": {"agree": 3, "disagree": 0}, "on_each_pair's_order": {"agree": 3, "disagree": 0}, "mean_difference": 0.0967, "mean_absolute_difference_as_percent_of_the_mean_size": 0.8, "mean_absolute_difference_in_changes_between_members_as_percent_of_their_mean_size": 9.7}, "CCSD(T) against ωB97M-V": {"on_each_member's_sign": {"agree": 3, "disagree": 0}, "on_each_pair's_order": {"agree": 3, "disagree": 0}, "mean_difference": 0.107, "mean_absolute_difference_as_percent_of_the_mean_size": 0.9, "mean_absolute_difference_in_changes_between_members_as_percent_of_their_mean_size": 12.3}}}, {"quantity": "the threshold at 0 K of dissociative attachment, with the electron on what remains, in eV", "methods_and_checks": ["A threshold is the least energy that an electron has to bring for the parts at rest, with no barrier or resonance calculated, and a negative one means that the step gives out energy. Single points in PySCF, in a triple-zeta basis with diffuse functions (quadruple zeta for CCSD(T)), on ωB97X-D3(BJ) structures, with a shared spin–orbit shift and, unless the value is vertical, zero-point energy. A member may never have been made. Each ion has the lowest form that any start reached. Other isomers weren't searched for, and may lie lower. Thresholds of attachment aren't checked against measurements."], "members": [{"member": "e⁻ + MoBr2 → MoBr⁻ + Br", "ωB97M-V": 1.98, "PBE0-D3(BJ)": 2.02, "r²SCAN-D4": 2.06, "B2GP-PLYP-D3(BJ)": 2.16, "CCSD(T)": 1.92}, {"member": "e⁻ + MoOBr2 → MoOBr⁻ + Br", "note": "The methods disagree on the spin of MoOBr⁻: the quintet is lower in PBE0-D3(BJ) and r²SCAN-D4, by up to 0.18 eV. The relaxed MoOBr⁻ is taken as the triplet in every method.", "ωB97M-V": 2.16, "PBE0-D3(BJ)": 2.47, "r²SCAN-D4": 2.58, "B2GP-PLYP-D3(BJ)": 2.41, "CCSD(T)": 2.21}, {"member": "e⁻ + MoO2Br2 → MoO2Br⁻ + Br", "note": "ωB97M-V is 0.35 eV from CCSD(T) for this value, so the main value is unsure. The singlet of MoO2Br⁻ lies too close to its triplet to be sure of its spin.", "ωB97M-V": 0.74, "PBE0-D3(BJ)": 1.06, "r²SCAN-D4": 1.39, "B2GP-PLYP-D3(BJ)": 1.47, "CCSD(T)": 1.09}], "agreement": {"margin": 0.05, "all methods": {"on_each_member's_sign": {"agree": 3, "disagree": 0}, "on_each_pair's_order": {"agree": 3, "disagree": 0}}, "PBE0-D3(BJ) against ωB97M-V": {"on_each_member's_sign": {"agree": 3, "disagree": 0}, "on_each_pair's_order": {"agree": 3, "disagree": 0}, "mean_difference": 0.223, "mean_absolute_difference_as_percent_of_the_mean_size": 13.7, "mean_absolute_difference_in_changes_between_members_as_percent_of_their_mean_size": 19.7}, "r²SCAN-D4 against ωB97M-V": {"on_each_member's_sign": {"agree": 3, "disagree": 0}, "on_each_pair's_order": {"agree": 3, "disagree": 0}, "mean_difference": 0.383, "mean_absolute_difference_as_percent_of_the_mean_size": 23.6, "mean_absolute_difference_in_changes_between_members_as_percent_of_their_mean_size": 40.1}, "B2GP-PLYP-D3(BJ) against ωB97M-V": {"on_each_member's_sign": {"agree": 3, "disagree": 0}, "on_each_pair's_order": {"agree": 3, "disagree": 0}, "mean_difference": 0.387, "mean_absolute_difference_as_percent_of_the_mean_size": 23.8, "mean_absolute_difference_in_changes_between_members_as_percent_of_their_mean_size": 38.7}, "CCSD(T) against ωB97M-V": {"on_each_member's_sign": {"agree": 3, "disagree": 0}, "on_each_pair's_order": {"agree": 3, "disagree": 0}, "mean_difference": 0.113, "mean_absolute_difference_as_percent_of_the_mean_size": 9.4, "mean_absolute_difference_in_changes_between_members_as_percent_of_their_mean_size": 28.9}}}]}